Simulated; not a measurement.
{"formula": "AgHg2GaS4", "space_group": "I-42m", "property": "point defect", "of": {"defect": "S vacancy"}, "method": {"name": "HSE06 supercell at one k-point, with the atoms held where r²SCAN left them after a search in PBEsol, and corrected for its size", "program": "VASP 6.6.1, with our DFT code for the band gap and the permittivities, and pydefect 0.10.1 for the correction", "known_error": "Seven anion vacancies' levels were 0.5 eV from measured ones on average."}, "notes": ["The remaining notes are on the crystal's structure and ground state.", "r²SCAN puts Cu's and Ag's filled d levels too high, so such a compound's gap is typically 0.6 to 1.1 eV too narrow, and can close."], "caution": "Some of these results are doubtful; see the notes after them.", "structure": {"cell": {"a": 5.841, "c": 11.124}, "sites": [["Ag", "2a", 0, 0, 0], ["Hg", "4d", 0, 0.5, 0.25], ["Ga", "2b", 0, 0, 0.5], ["S", "8i", 0.2304, 0.2304, 0.3856]], "relaxed_in": "r²SCAN", "starting_structure": "a calculated one, made by putting other elements into a structure from the Materials Project or the Crystallography Open Database and relaxing it with the learned potential PET-OMat"}, "values": {"host_band_gap_eV": 1.19, "stable_charges": [2, 0], "further_charges_may_be_stable": true, "transition_levels": [{"charges": "+2/0", "above_valence_band_eV": 0.94, "below_conduction_band_eV": 0.25}]}, "ground_state": {"method": "r²SCAN", "program": "our DFT code", "energy_above_hull_meV_per_atom": 18, "magnetic_order": "none"}, "notes_on_the_results": {"notes": ["Charges from +2 to 0 were calculated, in a supercell of 48 atoms whose images lie 10.8 Å apart. There, at one mean-value k-point, away from Γ, VASP relaxed seven defect structures with PBEsol, and then, with r²SCAN, the best at each charge that the defect held. A relaxation stops, often at its first step in the second functional, once it is predicted to gain under 4 meV more in the first or 8 meV in the second, and that gain is counted. One that runs out of steps may have up to 50 meV left. The size correction (after Kumagai and Oba) uses a static permittivity of 13.5 to 19.1 by axis, from our DFT code's perturbation theory with r²SCAN. That functional gives this crystal a direct gap of only 0.53 eV, so the permittivity is a rough one, from a coarse k-mesh that avoids the points of high symmetry.", "VASP then ran HSE06 on two of the defect's structures and on the perfect cell, with the atoms held. Those are the states that were stable in r²SCAN or might become so, and the hybrid hasn't tested any other charge. The valence-band top is the perfect cell's highest level, moved by r²SCAN's step from its k-point to the true top, and the gap of 1.2 eV is HSE06's by our DFT code. These values leave out spin–orbit coupling, which hardly changes the ground state's gap.", "As the Fermi level rises through the gap, the defect's charge goes from +2 to 0. (+2/0) lies 0.94 eV above the valence-band top and 0.25 eV below the conduction-band bottom. It takes more than one electron at once (negative U), and there the charge +1 lies 0.23 eV higher by a hydrogen-like estimate. No negative state was found to be stable in the gap.", "Counting from the valence-band top, the study from r²SCAN's energies, in the same gap, has (+2/0) at 0.69 eV.", "At a charge of +2, its nearest Ga (at first 2.29 Å away) moves about 0.65 Å outwards, its nearest Ag (at first 2.56 Å away) moves about 0.6 Å outwards, and its 2 nearest Hg (at first 2.56 Å away) move about 0.65 Å outwards. At a charge of 0, its nearest Ga (at first 2.29 Å away) moves about 0.6 Å outwards, its nearest Ag (at first 2.56 Å away) moves about 0.3 Å inwards, and its 2 nearest Hg (at first 2.56 Å away) move about 0.8 Å inwards.", "No run was made at a negative charge, since the search stops where PBEsol shows no level of the defect's own for more electrons, so such a state isn't ruled out."]}, "run_times": {"this_property": ["Our DFT code, HSE06 single point with band energies (8 atoms, 75 k-points, bands at 1 k-point): 32 s on 16 vCPUs (AMD EPYC).", "Our DFT code, r²SCAN single point with band energies (8 atoms, 5×5×5 k-mesh, bands at 4 k-points): 8 s on 4 vCPUs (AMD EPYC).", "Our DFT code, r²SCAN DFPT permittivity and Born charges with their ground state (8 atoms, 75 k-points): 8.0 min on 4 vCPUs (AMD EPYC).", "Our DFT code, r²SCAN DFPT Γ-point phonons with their ground state (8 atoms, 75 k-points): 7.8 min on 16 vCPUs (AMD EPYC).", "pydefect, finite-size charge corrections, 6 runs: 2 to 4 s each on 4 vCPUs, summing to 16 s.", "Its runs, timed or not, include those on the perfect crystal, and the semilocal search for the defect's structures."]}}